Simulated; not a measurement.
{"material": "P6₃/mmc Ru(0001) on Cmcm BaPd(010)", "family": "joints between two conductors", "design": {"substrate": "BaPd", "film": "Ru", "fit": 1}, "method": "One abrupt interface between two stoichiometric slabs in vacuum, at 0 K, with the film strained to the substrate. Indices are on the axes of each space group's standard setting. Each crystal was relaxed beforehand in r²SCAN+rVV10 in VASP. The learned potential PET-MAD ranked its faces and endings, and with D3 chose the arrangement, and but for magnetic metals and some other magnets set the film's thinning and inner displacements and each slab's far face, which DFT holds as they are. r²SCAN+rVV10 in our DFT code (PAW, 480 eV, dipole correction) relaxed up to 6 Å on each side of the interface, and the same atoms of each slab alone, for up to three pairs of endings. The values are those of the pair with the highest work of separation less the cost of its two cuts, which is the potential's less what the bare slabs gain in DFT.", "check_against_measurements": {"summary": "The works were compared with published values for 30 pairs. The 6 pairs of solid elements, whose values rest on estimated surface energies, were 0.27 J/m² off (root mean square), but the 24 of a metal on a carbide, nitride or boride, mostly measured as liquid drops and then raised by 28% (the median by which the solid metals' calculated surface energies exceed their liquids' measured surface tensions), were 1.3 J/m² too high on average, and their differences hardly beat predicting none (1.15 against 1.26 J/m²). The work functions of 41 faces, nearly all of elements, were 0.31 eV off, and 0.11 eV too low on average. Works between other compounds, and the distance, are unchecked. About a fifth of the library was added after this comparison: most of its magnets, ordered alloys and semimetals, every crystal of over 24 atoms, and those with Pr, Nd or a noble gas.", "properties": {"work of separation": {"bar": "missed, with an error in a change of 1.18 J/m², against a bar of 0.45 and 1.44 for predicting no change", "least_change_taken_as_resolved": "1.45 J/m²"}, "contact potential": {"bar": "missed, with an error in a change of 0.41 eV, against a bar of 0.30 and 0.82 for predicting no change", "least_change_taken_as_resolved": "0.45 eV"}}}, "warnings": ["Nothing tests how far the two crystals would react in time, or whether this interface could be grown. Other faces, endings or oxygen contents can give very different values."], "caution": "Some of these results are doubtful; see the notes after them.", "substrate": {"formula": "BaPd", "space_group": "Cmcm", "lattice_lengths_A": [4.395, 11.812, 4.611], "face": "(010)", "cells_in_the_ending": 1, "outer_planes_before_relaxing": "Ba, Pd at 0.8 Å, Pd at 2.5 Å", "on_the_relaxed_bare_face": "each element's outermost atom lies at a depth of 0.0 Å for Ba and 1.0 Å for Pd", "bare_work_function_eV": 2.15}, "film": {"formula": "Ru", "space_group": "P6_3/mmc", "lattice_lengths_A": [2.699, 2.699, 4.267], "face": "(0001)", "cells_in_the_ending": 1, "outer_planes_before_relaxing": "Ru, Ru at 2.1 Å", "note": "The lattice lengths are the unstrained crystal's, and the bare levels the strained film's.", "bare_work_function_eV": 5.21}, "fit": "10 cells of Ru(0001) on 3 of BaPd(010), with [1-100] along [001], in 60.8 Å² and 84 atoms; the film is strained by −1.4% and −2.3% in the plane and +1.0% along its normal", "values": {"work_of_separation_J_per_m2": 1.85, "shortest_distance_across_A": 2.7, "contact_potential_eV": 3.06}, "standard_errors": {}, "definitions": {"work_of_separation_J_per_m2": "The energy to part the interface into two relaxed slabs, with the film still strained.", "shortest_distance_across_A": "The shortest distance between an atom of the substrate and one of the film.", "contact_potential_eV": "The film's work function less the substrate's, on the bare faces that join."}, "search": ["the learned potential PET-MAD, with D3's dispersion, relaxed 32 placings, and has a work of separation of 1.98 J/m² for this one", "BaPd ends, before relaxing and in one cell of its face, in Ba, Pd at 0.8 Å, Pd at 2.5 Å", "Ru ends, before relaxing and in one cell of its face, in Ru, Ru at 2.1 Å"], "other_endings": [], "bonding": "shortest distance across 2.70 Å (Ru–Pd, the film's atom first); contacts within 1.17 times their covalent radii and 0.7 Å of both atoms' shortest: Ru–Pd 13.2 per nm² at 2.70–3.06 Å, Ru–Ba 13.2 per nm² at 3.06–3.42 Å", "structure": {"cell_A": [[0.0, 4.611, 0.0], [-13.184, 0.0, 0.0], [0.0, 0.0, 35.84]], "symbols": "Ba Pd Pd Ba Ba Pd Pd Ba Ba Pd Pd Ba Ba Pd Pd Ba Ba Pd Pd Ba Ba Pd Pd Ba Ru Ru Ru Ru Ru Ru Ru Ru Ru Ru Ru Ru Ru Ru Ru Ru Ru Ru Ru Ru Ru Ru Ru Ru Ru Ru Ru Ru Ru Ru Ru Ru Ru Ru Ru Ru Ru Ru Ru Ru Ru Ru Ru Ru Ru Ru Ru Ru Ru Ru Ru Ru Ru Ru Ru Ru Ru Ru Ru Ru", "substrate_atoms": 24, "positions_from_the_learned_potential_A": [[-6.59, 1.16, 6.76], [-8.79, 3.47, 7.74], [-8.79, 1.16, 9.24], [-6.59, 3.46, 10.08], [-8.78, 1.12, 12.63], [-6.6, 3.74, 13.47], [-6.63, 0.51, 16.02], [-4.41, 2.88, 15.7], [-2.2, 1.16, 6.76], [-4.4, 3.47, 7.74], [-4.39, 1.16, 9.24], [-2.2, 3.46, 10.08], [-4.4, 1.13, 12.65], [-2.21, 3.74, 13.47], [-2.2, 0.41, 16.06], [-0.0, 2.9, 15.68], [-10.99, 1.16, 6.76], [-0.0, 3.47, 7.74], [-13.18, 1.16, 9.24], [-10.99, 3.46, 10.08], [-13.18, 1.13, 12.63], [-10.99, 3.77, 13.48], [-11.02, 0.61, 16.03], [-8.81, 2.88, 15.68], [-11.25, 2.49, 29.08], [-12.57, 1.72, 27.0], [-11.25, 2.49, 24.84], [-12.57, 1.72, 22.71], [-11.25, 2.48, 20.54], [-12.55, 1.67, 18.45], [-0.7, 2.49, 29.08], [-2.02, 1.72, 27.0], [-0.71, 2.49, 24.84], [-2.02, 1.72, 22.7], [-0.71, 2.49, 20.52], [-2.03, 1.71, 18.42], [-12.57, 0.18, 29.08], [-0.7, 4.02, 27.0], [-12.57, 0.18, 24.84], [-0.71, 4.02, 22.7], [-12.57, 0.18, 20.55], [-0.73, 4.05, 18.46], [-3.34, 2.49, 29.08], [-4.66, 1.72, 27.0], [-3.34, 2.49, 24.84], [-4.66, 1.72, 22.71], [-3.34, 2.49, 20.53], [-4.67, 1.67, 18.47], [-2.02, 0.18, 29.08], [-3.34, 4.02, 27.0], [-2.02, 0.18, 24.84], [-3.34, 4.02, 22.7], [-2.02, 0.19, 20.55], [-3.32, 4.04, 18.46], [-5.98, 2.49, 29.08], [-7.3, 1.72, 27.0], [-5.98, 2.49, 24.84], [-7.3, 1.72, 22.7], [-5.98, 2.49, 20.54], [-7.28, 1.7, 18.42], [-4.66, 0.18, 29.08], [-5.98, 4.02, 27.0], [-4.66, 0.18, 24.84], [-5.98, 4.02, 22.7], [-4.66, 0.18, 20.55], [-6.0, 4.03, 18.45], [-8.61, 2.49, 29.08], [-9.93, 1.72, 27.0], [-8.62, 2.49, 24.84], [-9.93, 1.72, 22.7], [-8.62, 2.49, 20.53], [-9.96, 1.69, 18.44], [-7.3, 0.18, 29.08], [-8.62, 4.02, 27.0], [-7.3, 0.18, 24.84], [-8.62, 4.02, 22.7], [-7.3, 0.18, 20.55], [-8.61, 4.06, 18.47], [-9.93, 0.18, 29.08], [-11.25, 4.02, 27.0], [-9.93, 0.18, 24.84], [-11.25, 4.02, 22.7], [-9.94, 0.18, 20.55], [-11.25, 4.02, 18.44]], "relaxed_positions_A": [[-6.59, 1.16, 6.76], [-8.79, 3.47, 7.74], [-8.79, 1.16, 9.24], [-6.59, 3.46, 10.08], [-8.79, 1.16, 12.62], [-6.6, 3.78, 13.5], [-6.6, 0.51, 16.03], [-4.4, 2.84, 15.69], [-2.2, 1.16, 6.76], [-4.4, 3.47, 7.74], [-4.39, 1.16, 9.24], [-2.2, 3.46, 10.08], [-4.4, 1.15, 12.62], [-2.2, 3.77, 13.47], [-2.18, 0.38, 16.07], [-0.0, 2.84, 15.68], [-10.99, 1.16, 6.76], [-0.0, 3.47, 7.74], [-13.18, 1.16, 9.24], [-10.99, 3.46, 10.08], [-13.19, 1.16, 12.62], [-10.99, 3.85, 13.56], [-11.02, 0.6, 16.05], [-8.81, 2.84, 15.69], [-11.25, 2.49, 29.12], [-12.57, 1.71, 27.05], [-11.25, 2.48, 24.88], [-12.57, 1.71, 22.7], [-11.25, 2.48, 20.56], [-12.54, 1.66, 18.48], [-0.7, 2.49, 29.12], [-2.02, 1.71, 27.05], [-0.71, 2.48, 24.88], [-2.02, 1.71, 22.7], [-0.71, 2.48, 20.55], [-2.03, 1.7, 18.45], [-12.57, 0.18, 29.12], [-0.7, 4.02, 27.05], [-12.57, 0.18, 24.88], [-0.71, 4.02, 22.69], [-12.57, 0.17, 20.56], [-0.73, 4.05, 18.48], [-3.34, 2.49, 29.12], [-4.66, 1.71, 27.05], [-3.34, 2.48, 24.88], [-4.66, 1.71, 22.71], [-3.34, 2.48, 20.55], [-4.68, 1.67, 18.5], [-2.02, 0.18, 29.12], [-3.34, 4.02, 27.05], [-2.02, 0.18, 24.88], [-3.34, 4.02, 22.69], [-2.02, 0.18, 20.56], [-3.32, 4.04, 18.48], [-5.98, 2.49, 29.12], [-7.3, 1.71, 27.05], [-5.98, 2.48, 24.88], [-7.3, 1.71, 22.7], [-5.98, 2.48, 20.56], [-7.28, 1.68, 18.46], [-4.66, 0.18, 29.12], [-5.98, 4.02, 27.05], [-4.66, 0.18, 24.88], [-5.98, 4.02, 22.7], [-4.66, 0.17, 20.57], [-5.99, 4.02, 18.47], [-8.61, 2.49, 29.12], [-9.93, 1.71, 27.05], [-8.62, 2.48, 24.88], [-9.93, 1.71, 22.7], [-8.62, 2.48, 20.55], [-9.96, 1.67, 18.47], [-7.3, 0.18, 29.12], [-8.62, 4.02, 27.05], [-7.3, 0.18, 24.88], [-8.62, 4.02, 22.7], [-7.3, 0.18, 20.57], [-8.6, 4.05, 18.5], [-9.93, 0.18, 29.12], [-11.25, 4.02, 27.05], [-9.93, 0.18, 24.88], [-11.25, 4.02, 22.7], [-9.94, 0.17, 20.57], [-11.25, 4.02, 18.47]], "largest_force_eV_per_A": 0.03}, "notes_on_the_results": {"warnings": ["The joined cell has rearranged, moving an atom of Pd in BaPd by 1.2 Å, and another search could end elsewhere.", "The crystals have begun to react or mix, and the values include that. These atoms have lost at least half of their shortest bonds to their own crystal, and are bonded to the other: 3 Pd of BaPd (from Pd to Ru)."]}, "run_times": ["structure search with the learned potential PET-MAD and D3 (84 atoms): 149 s on 16 vCPUs (Intel Xeon).", "r²SCAN+rVV10 relaxation of a slab in our DFT code, 2 runs (60 to 84 atoms): 81 to 295 s each on 16 vCPUs (Intel Xeon).", "r²SCAN+rVV10 single point of a slab in our DFT code, 2 runs (60 to 84 atoms): 125 to 212 s each on 16 vCPUs (AMD EPYC).", "r²SCAN+rVV10 relaxation of a slab in our DFT code (24 atoms): 32 s on 16 vCPUs (AMD EPYC).", "r²SCAN+rVV10 single point of a slab in our DFT code (24 atoms): 140 s on 16 vCPUs (AMD EPYC)."]}